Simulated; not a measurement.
{"formula": "RbIrS2", "space_group": "R-3m", "property": "effective masses", "method": {"name": "r²SCAN without spin–orbit coupling or phonons, as the bare bands' conductivity masses, averaged over each edge's carriers at 300 K", "program": "The DFT code and BoltzTraP2 26.3.1", "known_error": "In our tests against HSE06 with spin–orbit coupling, r²SCAN's mean masses were 8% off for the electrons of 12 semiconductors and 13% off for the holes of nine, which were mostly too light."}, "notes": ["A carrier's mass is the harmonic mean over directions.", "The distance to the next band is the least at one k-point, among the states within 0.1 eV of the edge.", "Spin–orbit coupling on its heavy atoms can change the masses markedly.", "Coordinates of k are in the reciprocal axes of the conventional cell.", "The remaining notes are on the crystal's structure and ground state.", "The gap in r²SCAN is typically 20 to 30% too narrow, by our tests."], "values": {"electron_mass_mₑ": 0.42, "electron_masses_by_direction_mₑ": {"in the ab plane": 0.36, "along c": 0.69}, "electron_density_of_states_mass_mₑ": 1.5, "effective_density_of_conduction_states_at_300_K_per_cm3": 4.7e+19, "conduction_bottom_at": "near k = (0.25, 0, 0.77)", "distance_to_the_next_conduction_band_eV": 0.93, "hole_mass_mₑ": 1.0, "hole_masses_by_direction_mₑ": {"in the ab plane": 0.79, "along c": 2.1}, "hole_density_of_states_mass_mₑ": 4.3, "effective_density_of_valence_states_at_300_K_per_cm3": 2.2e+20, "valence_top_at": "near k = (0.16, 0, 1.22)", "distance_to_the_next_valence_band_eV": 0.65}, "structure": {"cell": {"a": 3.729, "c": 21.002}, "sites": [["Rb", "3a", 0, 0, 0], ["Ir", "3b", 0, 0, 0.5], ["S", "6c", 0, 0, 0.2193]], "relaxed_in": "r²SCAN", "starting_structure": "a calculated one from the Open Quantum Materials Database"}, "ground_state": {"method": "r²SCAN", "program": "dft", "energy_above_hull_meV_per_atom": 0, "magnetic_order": "none"}, "run_times": {"this_property": ["r²SCAN single point with band energies, 7 runs (4 atoms, 108 k-points): from 2 s (bands at 1 k-point) to 13 s (bands at 320 k-points) on 4 vCPUs (AMD EPYC), summing to 40 s.", "BoltzTraP2, band interpolation and Boltzmann transport (4 atoms, 3 bands, 645 irreducible k-points): 50 s on 4 vCPUs (AMD EPYC).", "Together these used 6.0 vCPU-minutes."]}}